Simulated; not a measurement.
{"formula": "Cs2RbCrH6", "space_group": "Fm-3m", "property": "magnetic ordering temperature, exchange couplings and magnons", "method": {"name": "r²SCAN fit to collinear orders' energies, with a classical Monte Carlo", "program": "The DFT code and UppASD 6.0.2", "known_error": "On insulators in our tests, it came within a quarter of the measured ordering temperature for 8 of 17, and was mostly too high."}, "notes": ["The couplings are from the energies of collinear orders, with the relaxed crystal held. 10 runs were made, in cells of up to 40 atoms. The k-meshes have 12 to 36 points.", "The Curie–Weiss temperature is much rougher than an ordering temperature, and can have the wrong sign where couplings compete.", "A coupling's neighbours are the number of such pairs that an atom of its first site has, on average.", "With the same couplings, quantum spins S would have mean-field and Curie–Weiss temperatures (S + 1)/S times as large as these classical ones.", "For Cr, Mn, Fe and Ni, r²SCAN's couplings are about 1.2 to 2.2 times too strong (judging by Alaei et al., arXiv:2504.15764). Classical spins order too low, which partly hides that in the temperature.", "The remaining notes are on the crystal's structure and ground state.", "r²SCAN can choose the wrong magnetic order, or give one to a crystal that really has none."], "caution": "Some of these results are doubtful; see the notes after them.", "structure": {"cell": {"a": 9.056}, "sites": [["Cs", "8c", 0.25, 0.25, 0.25], ["Rb", "4a", 0, 0, 0], ["Cr", "4b", 0.5, 0.5, 0.5], ["H", "24e", 0.3059, 0, 0]], "relaxed_in": "r²SCAN", "starting_structure": "a calculated one from the Alexandria database"}, "values": {"neel_temperature_K": 2.1, "mean_field_temperature_K": 3.0, "curie_weiss_temperature_K": -5.0, "model_keeps_the_order": true, "magnon_bandwidth_meV": 0.69, "mean_spins_with_what_they_induce_μB": {"Cr": 3.0}, "chief_couplings": [{"pair": "Cr–Cr", "distance_Å": 6.4, "neighbours": 12, "spins": "half opposed", "J_meV": -0.04}, {"pair": "Cr–Cr", "distance_Å": 9.06, "neighbours": 6, "spins": "opposed", "J_meV": -0.13}]}, "ground_state": {"method": "r²SCAN", "program": "dft", "energy_above_hull_meV_per_atom": 0, "magnetic_order": "antiferromagnetic"}, "notes_on_the_results": {"notes": ["They are fitted to E = −Σ J e·e over pairs of unit vectors, so a positive J favours parallel spins. There are 2 couplings, out to 9.1 Å, which take in those of longer bonds. The fit misses the energies by 0.00 meV per spin, where those energies span 1.0 meV per spin.", "All of one atom's couplings add up to: Cr +0.77 meV. In such a sum each counts as positive where it favours this order. In the model, parallel spins lie 1.0 meV per spin above this order, with the structure held.", "In the model this order is stable against every small turn, so no spiral, canting or other order lies lower.", "The order's stiffness depends on distant couplings, which stand in for all longer ones, so the Monte Carlo's figure is rough.", "The magnons are from linear spin-wave theory without anisotropy, and long waves travel at 0.55 km/s in the fastest direction and 0.43 in the slowest. But the long waves depend too much on distant couplings for that to be given as a value.", "The remaining notes are on the crystal's structure and ground state.", "Without a U, the gap in r²SCAN of a compound with moments on an open d shell can be several times too narrow."]}, "run_times": {"this_property": ["r²SCAN single point, 6 runs (spin-polarised): from 13 s (20 atoms, 36 k-points) to 31 s (40 atoms, 16 k-points) on 4 vCPUs (Intel Xeon), summing to 2.0 min.", "r²SCAN single point, 4 runs (40 atoms, 12 k-points, spin-polarised): 7 to 12 s each on 16 vCPUs, summing to 39 s.", "UppASD, classical Heisenberg Monte Carlo temperature scan with the model's ground state and spin waves (2 spins and 18 couplings per cell, supercells of some thousands of spins): 33 s on 16 vCPUs (AMD EPYC).", "Together these used 27 vCPU-minutes."]}}